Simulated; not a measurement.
{"subject": "A step of wet etching: the Ga–O bond of Ga(OH)F(H₂O)–OGa(OH)₂(H₂O), attacked in water by H₂O₂, keeping its O–O bond, with 3 further water molecules", "context": "The cluster is a free molecule that stands for one site of Ga₂O₃, with no lattice to hold it. A metal starts with at most four neighbours here, fewer than it has in many solids, and so may react far more easily than its film. Its levels include its uptake of water, which is taken to be fast, so they aren't like for like with a nonmetal's. It can take up only the case's own few waters, which it shares with any second metal, so it may still have too few. The etchant is met in peroxide baths. Clusters and etchants are crossed systematically, so this needn't be a workable etch, and one step's rate isn't a film's etch rate.", "cluster_smiles": "[OH][Ga]([OH])(<-[OH2])[O:2][Ga:1]([OH])(<-[OH2])[F]", "etchant_smiles": "[OH:3]O", "numbered_atoms": "1 is the centre, 2 leaves it, and 3 or an atom like it attacks. Protons on N, O, S and halogens are free to move, so the names are of the starting forms.", "total_charge": 0, "method": {"search": "A learned potential (OrbMol-v2), with a correction for the solvent that we fitted to DFT, searched at random for the complexes, intermediates and saddles, with protons passing directly or by way of the other molecules. It kept only paths on which the named etchant breaks the named bond, though a water may bind the centre too, and which leave the cluster's other bonds whole. So an attack by another of the molecules, on another bond or on a capping group may be faster. It also left out structures with a further bridge to a metal, which can be much lower. Most of that search ran on a quicker network that we taught to copy the potential, which then refined the lowest. A second search tried more of the waters on each metal, and other ways of sharing them and their protons, at the minima and saddles of the likelier paths, and a third did so again at those that then seemed to decide the barrier. DFT converged those that seemed clearly lower, and ωB97M-V chose among them. B3LYP-D4 binds each of a metal's ligands about 10 kJ/mol more weakly than ωB97M-V. That, and its liking for H₃O⁺, were then allowed for in choosing those forms, the paths and the side wells. All structures are closed shells, so no path by way of radicals, or of the solid's own electrons and holes, was searched.", "structures_and_vibrations": "B3LYP-D4 in PySCF, in a C-PCM continuum of water with SMD's radii (but at least 2 Å for metals), then converged the lowest candidates, followed each saddle downhill to both its ends by relaxations in short steps, and gave the vibrations, by differences of its forces. Its basis is def2-SVP on H to F, and def2-TZVP on heavier atoms without the main groups' f functions, with diffuse functions on N, chalcogens and halogens. Every structure, vibration and energy here is from DFT or beyond. ", "energies": "Final energies are single points by PySCF, in the def2-TZVPD basis with density fitting, in SMD's continuum of water at 25 °C, with SMD18's radii for Br and I and at least 2 Å for each metal. Elements past Kr have def2's scalar-relativistic core potentials, and there is no other relativity, no spin–orbit coupling and no counterpoise correction. The second continuum is C-PCM, with 1.2 times the van der Waals radii (1.32 Å for H, and at least 2.4 Å for metals) and no surface tensions. The values in a vacuum are on the same structures. There most ions with two or more negative charges don't bind their last electrons, which only the basis holds in. CCSD(T) is a composite estimate of its basis limit in a vacuum, with ωB97M-V's solvation energy added: Hartree–Fock in quadruple zeta, MP2's correlation extrapolated from triple and quadruple zeta (both by PySCF), and Psi4's DLPNO-CCSD(T) less its local MP2 in triple zeta, with its normal cut-offs, but for a tight one on pairs and looser ones on triples. The bases are jun-cc-pV(n+d)Z for H, B to F and Al to Cl, cc-pwCVnZ for the d block, and aug-cc-pwCVnZ less its highest diffuse shell for the heavier p block, with core potentials from Cu on. The d block's outer cores and the heavier p block's d shells are correlated, and other cores are frozen. On 14 small reactions of ours, the local approximation was 0.014 eV (0.6% of their mean size) from canonical CCSD(T) on average, and at most 0.04 eV (3%), and bound every complex a little too weakly.", "charges_and_bond_orders": "Charges, Wiberg's bond orders (both in intrinsic atomic orbitals) and frontier levels are ωB97M-V's in SMD. Atoms are numbered by their lines in that point's own structure, and angles are in degrees.", "free_energies": "A free energy adds to each method's energy the zero-point and thermal terms of a rigid rotor and harmonic oscillator, with Grimme's free-rotor entropy for soft modes, at 1 mol/L. Each state is the lowest arrangement that was found for it, with no symmetry number or entropy of conformers, so values are for one bond. Changes of conformer and of hydrogen bonds, the moves of protons away from an intermediate's centre or within the reactants' and products' complexes, and a metal's uptake of water are all taken to be fast.", "barriers_and_rates": "The barrier is the largest rise in free energy along the path, from the separate reactants, their complex, or any intermediate that is reached before that rise's top. B3LYP-D4, with estimated thermal terms, judges which minima off the path are so reached. But where such a minimum seemed deep enough to raise the barrier, and its way in lay within about 30 kJ/mol of that top, ωB97M-V at 25 °C settles it for all methods. Every method's barrier is along the path that is lowest by ωB97M-V, which needn't be its own lowest. Rates are Eyring's, with no tunnelling or recrossing. The continuum is that of pure water at 25 °C at every temperature, which is a rough stand-in for a hot or concentrated bath, and its own entropy is counted in the energy. Bringing molecules together costs a gas's entropy here, so a barrier from the separate reactants probably grows too fast with temperature, by roughly 15 kJ/mol in 100 K, and these rates give no reliable activation energy."}, "known_errors": "These calculations missed their check against measurements, in every method. On 31 measured rates of molecules in water, ωB97M-V's barriers are 13 kJ/mol (17%) off on average, which is over a hundredfold in rate. It orders 49 of 53 clearly different pairs of molecules' rates rightly, but its differences are about as far off as the measured ones are large. Against 19 etch rates of Si, Ge and their compounds, each taken as one site's barrier, it's 27 kJ/mol (30%) off, and orders only 16 of 21 clear pairs rightly, so it doesn't predict selectivities. Its 22 activation energies are 30 kJ/mol (51%) too low on average. No molecule tested an oxidation, fluoride's attack on Si, or any bond of Si or Ge but Si–O, and nothing tested HfO₂, ZrO₂, a low-k film or any III–V compound but AlN. For metals, ωB97M-V's barriers are 15 kJ/mol (29%) too low on average for eight exchanges on dissolved Al and Ga. Against nine etch rates of metals' oxides they are 44 (54%) too low, and order only 8 of 14 clear pairs rightly. In our own tests, three new searches in place of the one, with an earlier and less thorough way of following them up, moved 102 barriers by 4 kJ/mol (6%) on average, 13 of them by over 10, and by at most 26. Converging and vibrating the structures again in a triple-zeta basis on every atom moved 21 smaller cases' barriers by 1.2 kJ/mol (1.4%) on average, and by at most 4. The forces leave out the grid's response. Adding it, on a finer grid, moved 34 structures' free energies by 0.3 kJ/mol on average (0.4% of a typical barrier), and by at most 3.", "separate_reactants": {"about": "The zero of every level is the cluster alone at 1 mol/L, and the etchant together with its waters at 1 mol/L, each in the continuum. The cluster's form has OH(Ga) and OH(Ga)(Ga) in place of the named form's O(Ga)(Ga) and OH₂(Ga), since none was found that is clearly lower by ωB97M-V. Its metal has taken up no more water there, so the other levels include any that it then binds.", "cluster": {"centre": "Ga6", "centre's_charge": 1.46, "centre's_neighbours": [{"atoms": "Ga6–O5", "group": "OH(Ga), which leaves", "length_ang": 1.92, "bond_order": 0.47, "charge": -0.82, "hydrogen_bonds_accepted": 0}, {"atoms": "Ga6–O7", "group": "OH", "length_ang": 1.855, "bond_order": 0.61, "charge": -0.85, "hydrogen_bonds_accepted": 1, "angle_from_the_leaving_atom": 100}, {"atoms": "Ga6–O8", "group": "OH", "length_ang": 1.824, "bond_order": 0.72, "charge": -0.93, "hydrogen_bonds_accepted": 0, "angle_from_the_leaving_atom": 113}, {"atoms": "Ga6–F9", "group": "F", "length_ang": 1.818, "bond_order": 0.58, "charge": -0.64, "hydrogen_bonds_accepted": 0, "angle_from_the_leaving_atom": 103}], "highest_filled_eV": -11.099, "lowest_empty_eV": 0.247}, "etchant_with_its_waters": {"molecules": "H₂O₂ + 3 H₂O", "highest_filled_eV": -10.452}}, "mechanism": "binding first: the metal takes a new group, beside its waters or in place of one, and the bond breaks afterwards", "lowest_path_found": [{"point": "the reactants' complex", "molecules": "Ga₂H₁₁O₈F + H₂O₂ + H₂O", "free_energy_at_25_C_kJ_per_mol": {"ωB97M-V": -17.3, "PBE0-D3(BJ)": -9.1, "r²SCAN-D4": -30.2, "LC-ωPBE-D3(BJ)": -7.6, "ωB97M-V in C-PCM": -26.6}, "energy_without_thermal_terms_by_ωB97M-V_kJ_per_mol": -98.2, "centre": "Ga6", "centre's_charge": 1.34, "centre's_neighbours": [{"atoms": "Ga6–O5", "group": "OH(Ga), which leaves", "length_ang": 1.996, "bond_order": 0.4, "charge": -0.82, "hydrogen_bonds_accepted": 0}, {"atoms": "Ga6–O7", "group": "OH₂", "length_ang": 2.03, "bond_order": 0.38, "charge": -0.71, "hydrogen_bonds_accepted": 0, "angle_from_the_leaving_atom": 96}, {"atoms": "Ga6–O8", "group": "OH₂", "length_ang": 2.063, "bond_order": 0.36, "charge": -0.69, "hydrogen_bonds_accepted": 0, "angle_from_the_leaving_atom": 85}, {"atoms": "Ga6–F9", "group": "F", "length_ang": 1.871, "bond_order": 0.51, "charge": -0.67, "hydrogen_bonds_accepted": 0, "angle_from_the_leaving_atom": 168}, {"atoms": "Ga6–O12", "group": "OH₂", "length_ang": 2.131, "bond_order": 0.3, "charge": -0.68, "hydrogen_bonds_accepted": 0, "angle_from_the_leaving_atom": 85}, {"atoms": "Ga6–O13", "group": "OH", "length_ang": 1.903, "bond_order": 0.56, "charge": -0.89, "hydrogen_bonds_accepted": 1, "angle_from_the_leaving_atom": 89}]}, {"point": "saddle 1", "what": "Between the two ends of its descents, Ga6–O10 forms.", "unstable_mode_per_cm": "73i", "that_mode_mostly_changes": ["Ga6–O10"], "free_energy_at_25_C_kJ_per_mol": {"ωB97M-V": 6.5, "PBE0-D3(BJ)": 14.9, "r²SCAN-D4": -5.3, "LC-ωPBE-D3(BJ)": 18.4, "ωB97M-V in C-PCM": -5.2}, "energy_without_thermal_terms_by_ωB97M-V_kJ_per_mol": -79.2, "centre": "Ga6", "centre's_charge": 1.35, "centre's_neighbours": [{"atoms": "Ga6–O5", "group": "OH(Ga), which leaves", "length_ang": 1.935, "bond_order": 0.48, "charge": -0.82, "hydrogen_bonds_accepted": 0}, {"atoms": "Ga6–O7", "group": "OH", "length_ang": 1.878, "bond_order": 0.6, "charge": -0.89, "hydrogen_bonds_accepted": 1, "angle_from_the_leaving_atom": 150}, {"atoms": "Ga6–O8", "group": "OH₂", "length_ang": 2.037, "bond_order": 0.39, "charge": -0.71, "hydrogen_bonds_accepted": 0, "angle_from_the_leaving_atom": 89}, {"atoms": "Ga6–F9", "group": "F", "length_ang": 1.843, "bond_order": 0.54, "charge": -0.66, "hydrogen_bonds_accepted": 0, "angle_from_the_leaving_atom": 101}, {"atoms": "Ga6–O10", "group": "OH(O)", "length_ang": 2.653, "bond_order": 0.13, "charge": -0.41, "hydrogen_bonds_accepted": 0, "angle_from_the_leaving_atom": 75}, {"atoms": "Ga6–O13", "group": "OH₂", "length_ang": 2.072, "bond_order": 0.35, "charge": -0.69, "hydrogen_bonds_accepted": 0, "angle_from_the_leaving_atom": 89}]}, {"point": "intermediate 1", "what": "an intermediate with the bond whole, and a new group other than water on the metal", "molecules": "Ga₂H₁₁O₉F + 2 H₂O", "free_energy_at_25_C_kJ_per_mol": {"ωB97M-V": -5.1, "PBE0-D3(BJ)": 3.7, "r²SCAN-D4": -20.4, "LC-ωPBE-D3(BJ)": 6.7, "ωB97M-V in C-PCM": -19.7}, "energy_without_thermal_terms_by_ωB97M-V_kJ_per_mol": -87.9, "centre": "Ga6", "centre's_charge": 1.32, "centre's_neighbours": [{"atoms": "Ga6–O5", "group": "OH(Ga), which leaves", "length_ang": 1.978, "bond_order": 0.43, "charge": -0.82, "hydrogen_bonds_accepted": 0}, {"atoms": "Ga6–O7", "group": "OH", "length_ang": 1.893, "bond_order": 0.58, "charge": -0.9, "hydrogen_bonds_accepted": 1, "angle_from_the_leaving_atom": 167}, {"atoms": "Ga6–O8", "group": "OH₂", "length_ang": 2.032, "bond_order": 0.39, "charge": -0.71, "hydrogen_bonds_accepted": 0, "angle_from_the_leaving_atom": 92}, {"atoms": "Ga6–F9", "group": "F", "length_ang": 1.9, "bond_order": 0.47, "charge": -0.63, "hydrogen_bonds_accepted": 1, "angle_from_the_leaving_atom": 89}, {"atoms": "Ga6–O10", "group": "OH(O)", "length_ang": 2.157, "bond_order": 0.3, "charge": -0.37, "hydrogen_bonds_accepted": 0, "angle_from_the_leaving_atom": 82}, {"atoms": "Ga6–O13", "group": "OH₂", "length_ang": 2.074, "bond_order": 0.35, "charge": -0.7, "hydrogen_bonds_accepted": 0, "angle_from_the_leaving_atom": 89}]}, {"point": "saddle 2", "what": "Between the two ends of its descents, H22 moves from O10 to O12 and H25 moves from O12 to O3.", "unstable_mode_per_cm": "657i", "that_mode_mostly_changes": ["O3–H25", "O12–H25"], "free_energy_at_25_C_kJ_per_mol": {"ωB97M-V": 17.3, "PBE0-D3(BJ)": 14.5, "r²SCAN-D4": -6.0, "LC-ωPBE-D3(BJ)": 23.1, "ωB97M-V in C-PCM": 12.6}, "energy_without_thermal_terms_by_ωB97M-V_kJ_per_mol": -59.3, "centre": "Ga6", "centre's_charge": 1.36, "centre's_neighbours": [{"atoms": "Ga6–O5", "group": "OH(Ga), which leaves", "length_ang": 1.94, "bond_order": 0.45, "charge": -0.81, "hydrogen_bonds_accepted": 0}, {"atoms": "Ga6–O7", "group": "OH", "length_ang": 1.858, "bond_order": 0.65, "charge": -0.9, "hydrogen_bonds_accepted": 1, "angle_from_the_leaving_atom": 129}, {"atoms": "Ga6–O8", "group": "OH₂", "length_ang": 2.12, "bond_order": 0.32, "charge": -0.7, "hydrogen_bonds_accepted": 0, "angle_from_the_leaving_atom": 83}, {"atoms": "Ga6–F9", "group": "F", "length_ang": 1.828, "bond_order": 0.57, "charge": -0.64, "hydrogen_bonds_accepted": 0, "angle_from_the_leaving_atom": 110}, {"atoms": "Ga6–O10", "group": "O(O)", "length_ang": 1.982, "bond_order": 0.47, "charge": -0.51, "hydrogen_bonds_accepted": 1, "angle_from_the_leaving_atom": 89}], "other_changing_bonds": [{"atoms": "O3–H25", "length_ang": 1.211, "bond_order": 0.41}, {"atoms": "O10–H22", "length_ang": 1.467, "bond_order": 0.22}, {"atoms": "O12–H22", "length_ang": 1.05, "bond_order": 0.62}, {"atoms": "O12–H25", "length_ang": 1.207, "bond_order": 0.42}]}, {"point": "intermediate 2", "what": "an intermediate with the bond whole, and a new group other than water on the metal", "molecules": "Ga₂H₁₁O₉F + 2 H₂O", "free_energy_at_25_C_kJ_per_mol": {"ωB97M-V": -13.2, "PBE0-D3(BJ)": -2.2, "r²SCAN-D4": -27.0, "LC-ωPBE-D3(BJ)": 0.1, "ωB97M-V in C-PCM": -31.8}, "energy_without_thermal_terms_by_ωB97M-V_kJ_per_mol": -93.2, "centre": "Ga6", "centre's_charge": 1.33, "centre's_neighbours": [{"atoms": "Ga6–O5", "group": "OH(Ga), which leaves", "length_ang": 1.976, "bond_order": 0.43, "charge": -0.82, "hydrogen_bonds_accepted": 0}, {"atoms": "Ga6–O7", "group": "OH₂", "length_ang": 2.018, "bond_order": 0.39, "charge": -0.72, "hydrogen_bonds_accepted": 0, "angle_from_the_leaving_atom": 92}, {"atoms": "Ga6–O8", "group": "OH₂", "length_ang": 2.086, "bond_order": 0.33, "charge": -0.7, "hydrogen_bonds_accepted": 0, "angle_from_the_leaving_atom": 89}, {"atoms": "Ga6–F9", "group": "F", "length_ang": 1.857, "bond_order": 0.52, "charge": -0.66, "hydrogen_bonds_accepted": 0, "angle_from_the_leaving_atom": 92}, {"atoms": "Ga6–O10", "group": "O(O)", "length_ang": 1.966, "bond_order": 0.48, "charge": -0.53, "hydrogen_bonds_accepted": 1, "angle_from_the_leaving_atom": 91}, {"atoms": "Ga6–O12", "group": "OH₂", "length_ang": 2.082, "bond_order": 0.35, "charge": -0.69, "hydrogen_bonds_accepted": 0, "angle_from_the_leaving_atom": 177}]}, {"point": "saddle 3", "what": "Between the two ends of its descents, Ga6–O5 breaks and H16 moves from O8 to O3.", "unstable_mode_per_cm": "66i", "that_mode_mostly_changes": ["O5–Ga6"], "free_energy_at_25_C_kJ_per_mol": {"ωB97M-V": 23.1, "PBE0-D3(BJ)": 25.4, "r²SCAN-D4": 5.1, "LC-ωPBE-D3(BJ)": 30.3, "ωB97M-V in C-PCM": 11.6}, "energy_without_thermal_terms_by_ωB97M-V_kJ_per_mol": -55.1, "centre": "Ga6", "centre's_charge": 1.37, "centre's_neighbours": [{"atoms": "Ga6–O5", "group": "OH(Ga), which leaves", "length_ang": 2.746, "bond_order": 0.11, "charge": -0.83, "hydrogen_bonds_accepted": 1}, {"atoms": "Ga6–O7", "group": "OH", "length_ang": 1.849, "bond_order": 0.65, "charge": -0.88, "hydrogen_bonds_accepted": 1, "angle_from_the_leaving_atom": 74}, {"atoms": "Ga6–O8", "group": "OH", "length_ang": 1.867, "bond_order": 0.59, "charge": -0.84, "hydrogen_bonds_accepted": 1, "angle_from_the_leaving_atom": 84}, {"atoms": "Ga6–F9", "group": "F", "length_ang": 1.85, "bond_order": 0.54, "charge": -0.66, "hydrogen_bonds_accepted": 0, "angle_from_the_leaving_atom": 175}, {"atoms": "Ga6–O10", "group": "O(O)", "length_ang": 1.894, "bond_order": 0.56, "charge": -0.54, "hydrogen_bonds_accepted": 1, "angle_from_the_leaving_atom": 76}], "other_changing_bonds": [{"atoms": "O3–H16", "length_ang": 1.061, "bond_order": 0.58}, {"atoms": "O8–H16", "length_ang": 1.42, "bond_order": 0.24}]}, {"point": "the products' complex", "molecules": "GaH₈O₅⁺ + GaH₃O₄F⁻ + 2 H₂O", "free_energy_at_25_C_kJ_per_mol": {"ωB97M-V": 9.4, "PBE0-D3(BJ)": 7.8, "r²SCAN-D4": -6.0, "LC-ωPBE-D3(BJ)": 15.4, "ωB97M-V in C-PCM": -3.0}, "energy_without_thermal_terms_by_ωB97M-V_kJ_per_mol": -66.4, "centre": "Ga6", "centre's_charge": 1.41, "centre's_neighbours": [{"atoms": "Ga6–O5", "group": "OH₂(Ga), which leaves", "length_ang": 3.726, "bond_order": 0, "charge": -0.73, "hydrogen_bonds_accepted": 0}, {"atoms": "Ga6–O7", "group": "OH", "length_ang": 1.856, "bond_order": 0.61, "charge": -0.87, "hydrogen_bonds_accepted": 1}, {"atoms": "Ga6–O8", "group": "OH", "length_ang": 1.847, "bond_order": 0.65, "charge": -0.88, "hydrogen_bonds_accepted": 1}, {"atoms": "Ga6–F9", "group": "F", "length_ang": 1.827, "bond_order": 0.58, "charge": -0.64, "hydrogen_bonds_accepted": 0}, {"atoms": "Ga6–O10", "group": "O(O)", "length_ang": 1.887, "bond_order": 0.54, "charge": -0.54, "hydrogen_bonds_accepted": 1}]}], "barrier": {"at_25_C_kJ_per_mol": {"ωB97M-V": 40.5, "PBE0-D3(BJ)": 34.5, "r²SCAN-D4": 35.3, "LC-ωPBE-D3(BJ)": 37.9, "ωB97M-V in C-PCM": 43.4}, "range_over_the_methods_kJ_per_mol": 8.9, "that_range_as_percent_of_ωB97M-V's_barrier": 22, "by_ωB97M-V_it_runs": "from the reactants' complex to saddle 3", "its_parts_by_ωB97M-V_kJ_per_mol": {"energy_in_a_vacuum": 45.8, "the_continuum": -2.6, "zero_point_energy": -4.3, "thermal_enthalpy": -2.7, "minus_T_times_entropy": 4.3}, "the_same_rise_by_the_structures'_B3LYP-D4_kJ_per_mol": 33.4}, "rates": [{"celsius": 25, "barrier_by_ωB97M-V_kJ_per_mol": 40.5, "log10_of_the_rate_per_second_with_1_mol_per_L_of_etchant": {"ωB97M-V": 5.7, "PBE0-D3(BJ)": 6.7, "r²SCAN-D4": 6.6, "LC-ωPBE-D3(BJ)": 6.1, "ωB97M-V in C-PCM": 5.2}}, {"celsius": 80, "barrier_by_ωB97M-V_kJ_per_mol": 41.4, "log10_of_the_rate_per_second_with_1_mol_per_L_of_etchant": {"ωB97M-V": 6.7, "PBE0-D3(BJ)": 7.1, "r²SCAN-D4": 7.5, "LC-ωPBE-D3(BJ)": 6.4, "ωB97M-V in C-PCM": 6.3}}], "net_reaction": {"about": "That bond's reaction with the neutral reagent, between separate molecules in the continuum with no explicit water, each at 1 mol/L but for water, which is pure. The form of [OH][Ga]([OH])(<-[OH2])[O][Ga]([OH])(<-[OH2])[F] that is used has OH(Ga) and OH(Ga)(Ga) in place of the named form's O(Ga)(Ga) and OH₂(Ga), since none was found that is clearly lower by ωB97M-V. Against eight measured equilibria, ωB97M-V's net reactions are 28 kJ/mol (109%) too favourable for the four in which HF replaces a borate's OH, and 6 (47%) off on average for the rest.", "smiles": "OO + [OH][Ga]([OH])(<-[OH2])[O][Ga]([OH])(<-[OH2])[F] >> O[O][Ga]([OH])(<-[OH2])[F] + [OH][Ga]([OH])([OH])<-[OH2]", "free_energy_at_25_C_kJ_per_mol": {"ωB97M-V": 48.0, "PBE0-D3(BJ)": 54.6, "r²SCAN-D4": 50.8, "LC-ωPBE-D3(BJ)": 53.6, "CCSD(T)": 43.6, "ωB97M-V in C-PCM": 56.7}, "energy_without_thermal_terms_by_ωB97M-V_kJ_per_mol": 62.3}, "other_saddles_or_held_points": {"about": "These are the structures' own B3LYP-D4 energies, with no thermal terms, above the reactants' complex. None is on the paths above.", "list": [{"between": ["the products' complex", "intermediate 1"], "is_a_saddle": true, "energy_kJ_per_mol": 57.2, "changing_bonds_ang": ["O–Ga 2.86"]}]}, "starts_in_the_search": 10850, "series": ["M(OH)F(H₂O)–OM(OH)₂(H₂O), in which what changes is the element M", "Ga(OH)F(H₂O)–OGa(OH)₂(H₂O) with each etchant"], "structures_ang": {"the separate cluster": ["O 0.891 -0.747 2.674", "Ga -0.085 0.346 1.592", "O -1.341 1.393 2.392", "O 1.098 1.487 0.544", "O -0.865 -0.582 0.114", "Ga -0.437 -0.618 -1.757", "O 0.762 0.796 -1.840", "O 0.236 -2.221 -2.307", "F -2.008 -0.177 -2.559", "H 1.490 -1.316 2.167", "H -1.280 1.352 3.359", "H 0.961 2.441 0.674", "H -1.562 -1.206 0.376", "H 1.567 0.588 -2.339", "H -0.465 -2.820 -2.608", "H 1.038 1.284 -0.482"], "the reactants' complex": ["O 0.965 3.478 0.823", "Ga 0.837 1.646 0.807", "O 2.445 0.718 0.807", "O -0.309 1.052 2.157", "O -0.129 1.014 -0.707", "Ga -1.216 -0.632 -1.010", "O -0.022 -1.871 0.066", "O -2.174 -0.102 0.738", "F -2.538 -1.935 -1.241", "O 2.474 -1.322 -0.820", "O 2.348 -0.788 -2.157", "O -2.568 0.687 -1.996", "O -0.219 -0.943 -2.601", "O 0.106 -1.538 2.710", "H 1.766 3.786 0.373", "H 3.215 1.305 0.805", "H 1.351 -0.866 -2.342", "H -0.499 1.719 2.833", "H 0.010 -1.771 1.062", "H -2.548 -0.870 1.199", "H -1.562 0.361 1.391", "H 0.916 -1.777 -0.249", "H 0.324 1.235 -1.535", "H 2.528 -0.496 -0.238", "H -3.487 0.373 -1.947", "H -2.577 1.583 -1.620", "H -0.467 -1.783 -3.012", "H 1.003 -1.715 3.032", "H 0.028 -0.550 2.670"], "saddle 1": ["O -0.474 -0.561 -2.975", "Ga -1.190 -1.146 -1.365", "O 0.019 -2.222 -0.429", "O -2.908 -1.771 -1.488", "O -1.123 0.523 -0.431", "Ga 0.450 1.580 -0.041", "O 2.081 1.798 0.864", "O 1.398 0.699 -1.613", "F 0.087 3.122 -0.982", "O 0.647 -0.536 1.547", "O 2.058 -0.593 1.857", "O 2.637 -1.542 -0.822", "O -0.483 2.300 1.663", "O -2.782 0.902 1.716", "H -0.169 -1.284 -3.543", "H 1.748 -1.973 -0.798", "H -3.165 -2.263 -0.694", "H -3.645 1.340 1.652", "H 2.302 0.338 1.555", "H 0.769 0.302 -2.290", "H 1.970 -0.072 -1.330", "H 0.505 -1.268 0.879", "H 2.802 1.922 0.230", "H 2.782 -1.321 0.119", "H -0.320 -3.104 -0.215", "H -1.816 0.584 0.266", "H 0.073 2.213 2.454", "H -1.348 1.864 1.873", "H -2.903 0.169 2.341"], "intermediate 1": ["O -1.590 -2.084 -0.605", "Ga -2.055 -0.330 -1.053", "O -3.813 0.167 -1.034", "O -1.153 -2.350 2.072", "O -1.008 0.461 0.341", "Ga 0.969 0.440 0.408", "O 2.798 0.136 0.788", "O 1.114 1.039 -1.528", "F 0.918 2.209 1.100", "O 0.576 -0.431 2.342", "O 1.782 -1.024 2.874", "O 1.215 3.701 -1.089", "O 0.942 -1.508 -0.303", "O -1.150 0.168 -2.598", "H -1.921 -2.771 -1.202", "H -4.285 -0.224 -0.282", "H -0.782 -3.228 2.247", "H -1.390 -2.352 1.109", "H 3.232 0.964 1.038", "H 1.181 2.030 -1.571", "H 0.285 0.778 -2.039", "H -0.068 -1.220 2.251", "H 2.432 -0.687 2.180", "H 2.094 4.105 -1.152", "H 1.146 3.367 -0.165", "H -1.319 1.337 0.618", "H 0.032 -1.889 -0.495", "H 1.465 -1.611 -1.114", "H -1.644 0.804 -3.138"], "saddle 2": ["O -0.295 -1.912 -0.601", "Ga -1.238 -0.394 -1.006", "O -3.014 -0.604 -0.392", "O -0.986 0.246 -2.711", "O -0.652 0.984 0.184", "Ga 0.756 0.696 1.487", "O 2.263 -0.384 1.372", "O 1.790 2.092 0.272", "F 0.630 1.940 2.820", "O -0.402 -0.648 2.372", "O -0.018 -2.016 2.071", "O -2.891 -0.694 2.018", "O 2.356 -1.205 -1.228", "O 1.520 1.287 -2.294", "H 0.640 -1.797 -0.891", "H -3.478 -1.379 -0.749", "H -1.658 0.896 -2.969", "H 0.602 1.019 -2.558", "H 2.050 -1.228 1.803", "H 1.744 1.843 -0.694", "H 2.734 2.158 0.490", "H -1.858 -0.635 2.200", "H -0.152 -2.071 1.079", "H -3.294 0.101 2.404", "H -3.016 -0.653 0.818", "H -0.604 1.849 -0.256", "H 2.415 -0.903 -0.285", "H 2.169 -0.378 -1.718", "H 1.887 1.788 -3.037"], "intermediate 2": ["O 2.448 -0.433 1.130", "Ga 1.511 -2.043 1.149", "O 0.170 -2.059 2.433", "O 2.534 -3.570 1.232", "O 0.609 -1.952 -0.532", "Ga -0.317 -0.334 -1.189", "O 1.335 0.792 -0.915", "O -2.084 -1.440 -1.268", "F 0.059 -0.741 -2.962", "O -0.840 0.161 0.640", "O -1.793 -0.765 1.230", "O -1.376 1.302 -1.920", "O 0.861 3.389 -0.453", "O -1.636 2.645 0.389", "H 2.418 0.029 1.981", "H 0.004 -2.950 2.774", "H 3.386 -3.452 0.787", "H -2.323 -1.414 -0.304", "H 1.826 0.432 -0.110", "H 0.994 -2.492 -1.238", "H -2.801 -0.988 -1.741", "H -0.922 1.786 -2.629", "H -1.169 -1.356 1.751", "H -1.587 1.962 -1.208", "H -0.030 3.324 -0.040", "H 1.438 3.751 0.236", "H 1.175 1.764 -0.745", "H -1.440 1.713 0.700", "H -2.450 2.938 0.824"], "saddle 3": ["O 2.001 -1.919 -2.272", "Ga 1.001 -1.102 -0.965", "O 1.013 -1.730 0.884", "O 2.674 -0.003 -0.455", "O -0.082 0.405 -1.035", "Ga -1.082 1.421 1.311", "O -0.314 2.857 0.436", "O 0.132 0.240 2.096", "F -1.911 2.119 2.810", "O -2.575 0.589 0.495", "O -2.634 0.793 -0.944", "O 2.323 2.504 0.207", "O -2.385 -2.054 0.614", "O -0.619 -2.361 -1.269", "H 1.515 -2.643 -2.691", "H 0.626 -0.937 1.473", "H -1.352 -2.267 -0.573", "H 3.368 -0.032 -1.133", "H 1.343 2.688 0.290", "H -0.049 0.115 3.039", "H 0.405 1.208 -1.271", "H 0.459 -2.509 1.054", "H -1.690 0.584 -1.206", "H 2.642 3.105 -0.483", "H 2.538 0.972 -0.218", "H -2.515 -1.062 0.623", "H -3.258 -2.432 0.430", "H -0.531 3.687 0.887", "H -1.043 -2.236 -2.133"], "the products' complex": ["O 1.011 -2.481 -1.947", "Ga 1.288 -1.199 -0.658", "O -0.399 -1.619 0.391", "O 2.247 -1.226 0.925", "O 0.749 0.585 -1.181", "Ga -0.760 1.514 2.096", "O 0.364 2.182 0.780", "O -2.490 1.315 1.480", "F -0.649 2.612 3.552", "O -0.276 -0.227 2.638", "O 1.119 -0.161 3.065", "O -1.434 0.541 -2.628", "O -2.671 -0.486 -0.459", "O 3.151 -0.836 -1.709", "H 0.189 -2.963 -1.777", "H -0.370 -1.176 1.291", "H 0.601 1.230 -0.396", "H 3.188 -1.036 0.804", "H 1.210 2.496 1.134", "H -2.905 2.161 1.258", "H -0.074 0.616 -1.763", "H -1.782 1.417 -2.856", "H 1.599 -0.542 2.268", "H -2.031 0.195 -1.918", "H 3.527 0.047 -1.551", "H -2.691 0.206 0.266", "H -3.517 -0.958 -0.419", "H -1.253 -1.301 -0.014", "H 3.059 -0.907 -2.674"]}, "run_times": ["search by a learned potential (OrbMol-v2) plus a model of solvation (29 atoms): 885 s on 32 vCPUs (AMD EPYC).", "convergence of saddles, with the descents to their ends, by B3LYP-D4 in C-PCM water, in PySCF, 8 runs (29 atoms): 497 to 1,131 s each on 16 vCPUs (AMD EPYC, Intel Xeon).", "relaxation of the lowest candidates by B3LYP-D4 in C-PCM water, in PySCF, 10 runs (29 atoms): 229 to 791 s each on 16 vCPUs (AMD EPYC, Intel Xeon).", "search by a learned potential (OrbMol-v2) plus a model of solvation, 7 runs (13 to 29 atoms): 115 to 1,720 s each on 16 vCPUs (AMD EPYC, Intel Xeon).", "vibrations by B3LYP-D4 in C-PCM water, in PySCF, 11 runs (29 atoms): 661 to 2,149 s each on 32 vCPUs (AMD EPYC, Intel Xeon).", "def2-TZVPD single points in PySCF, in four functionals in SMD water, and in ωB97M-V also in C-PCM and a vacuum, 17 runs (29 atoms): 610 to 2,402 s each on 8 vCPUs (AMD EPYC, Intel Xeon).", "relaxation of the lowest candidates by B3LYP-D4 in C-PCM water, in PySCF, 2 runs (16 atoms): 171 to 326 s each on 8 vCPUs (AMD EPYC, Intel Xeon).", "vibrations by B3LYP-D4 in C-PCM water, in PySCF, 2 runs (16 atoms): 312 to 379 s each on 16 vCPUs (AMD EPYC).", "def2-TZVPD single points in PySCF, in four functionals in SMD water, and in ωB97M-V also in C-PCM and a vacuum, 6 runs (4 to 16 atoms): 22 to 445 s each on 4 vCPUs (AMD EPYC, Intel Xeon).", "relaxation of the lowest candidates by B3LYP-D4 in C-PCM water, in PySCF, 4 runs (4 to 13 atoms): 19 to 183 s each on 4 vCPUs (AMD EPYC).", "vibrations by B3LYP-D4 in C-PCM water, in PySCF, 4 runs (4 to 13 atoms): 13 to 249 s each on 4 vCPUs (AMD EPYC, Intel Xeon).", "search by a learned potential (OrbMol-v2) plus a model of solvation, 3 runs (4 to 10 atoms): 60 to 220 s each on 4 vCPUs (AMD EPYC, Intel Xeon)."]}